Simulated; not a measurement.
{"formula": "AgCO2", "space_group": "P2_1/c", "property": "Seebeck coefficient against doping and temperature", "of": {"carriers": "holes"}, "method": {"name": "Boltzmann equation at a constant relaxation time, on HSE06's bands with spin–orbit coupling, as our own script fitted them to its levels and r²SCAN's", "program": "The DFT code and BoltzTraP2 26.3.1", "known_error": "In our only tests with gaps over 1 eV in r²SCAN, on three oxides and TiCoSb, whose gaps reach 2.2 eV, it fell short of all 14 measured coefficients, typically by a third."}, "notes": ["BoltzTraP2 interpolated the bands from 404 k-points that symmetry leaves distinct, and misses further points near the edges by about 3 meV.", "Each mass is that of one parabolic band with as many holes and the same conductivity or Seebeck coefficient.", "The values without an axis are for grains of all orientations side by side. In so low a symmetry the axes are the conductivity's principal ones, which are found anew at each doping and temperature.", "While one sign of carrier conducts, the coefficient depends on how the relaxation time changes with energy, and not on its length. The second set of values has scattering in proportion to the density of states, which in doped crystals missed measurements by more, nearly always falling short, and sometimes had the wrong sign.", "Doping only moves the Fermi level in the static crystal's bands, which is crude at 10²¹ per cm³. Phonon drag and polarons are left out, and whether the crystal can be so doped or so heated isn't calculated.", "The remaining notes are on the crystal's structure and ground state.", "r²SCAN puts Cu's and Ag's filled d levels too high, so such a compound's gap is typically 0.8 to 1.5 eV too narrow, and can close."], "caution": "Some of these results are doubtful; see the notes after them.", "values": {"net_doping_per_cm3": [1e+18, 1e+19, 1e+20, 1e+21], "seebeck_coefficient_microvolt_per_K": {"300 K": [777, 579, 382, 190], "600 K": [832, 633, 435, 236], "900 K": [853, 654, 456, 256]}, "seebeck_coefficient_with_scattering_by_density_of_states_microvolt_per_K": {"300 K": [711, 514, 322, 163], "600 K": [821, 623, 425, 234], "900 K": [858, 659, 461, 264]}, "seebeck_coefficient_by_axis_microvolt_per_K": {"best conducting": {"300 K": [786, 588, 391, 199], "600 K": [840, 642, 444, 244], "900 K": [859, 660, 462, 261]}, "second": {"300 K": [757, 559, 361, 168], "600 K": [828, 630, 432, 236], "900 K": [858, 659, 461, 261]}, "third": {"300 K": [780, 582, 384, 188], "600 K": [808, 610, 410, 206], "900 K": [824, 626, 427, 226]}}, "conductivity_over_relaxation_time_1e18_per_ohm_m_s": {"300 K": [0.0086, 0.086, 0.85, 8.2], "600 K": [0.0074, 0.074, 0.74, 7.2], "900 K": [0.0065, 0.065, 0.65, 6.3]}, "conductivity_over_relaxation_time_by_axis_1e18_per_ohm_m_s": {"best conducting": {"300 K": [0.014, 0.14, 1.4, 14], "600 K": [0.013, 0.13, 1.3, 13], "900 K": [0.012, 0.12, 1.2, 12]}, "second": {"300 K": [0.0066, 0.066, 0.65, 6.0], "600 K": [0.005, 0.05, 0.5, 4.8], "900 K": [0.0044, 0.044, 0.44, 4.3]}, "third": {"300 K": [0.005, 0.05, 0.5, 4.8], "600 K": [0.0041, 0.041, 0.4, 3.8], "900 K": [0.0031, 0.031, 0.31, 2.9]}}, "fermi_level_below_the_valence_band_top_eV": {"300 K": [-0.16, -0.1, -0.04, 0.03], "600 K": [-0.38, -0.27, -0.15, -0.02], "900 K": [-0.62, -0.44, -0.26, -0.07]}, "conductivity_mass_in_electron_masses": {"300 K": [3.3, 3.3, 3.3, 3.4], "600 K": [3.8, 3.8, 3.8, 3.9], "900 K": [4.3, 4.3, 4.3, 4.4]}, "seebeck_mass_in_electron_masses": {"300 K": [9.0, 9.0, 9.0, 8.8], "600 K": [6.9, 6.9, 6.8, 6.5], "900 K": [5.4, 5.4, 5.4, 5.1]}, "highest_power_factor_over_relaxation_time_1e10_W_per_m_K2_s": {"300 K": 30, "600 K": 40, "900 K": 42}, "doping_at_that_power_factor_per_cm3": {"300 K": 1e+21, "600 K": 1e+21, "900 K": 1e+21}, "seebeck_coefficient_at_that_power_factor_microvolt_per_K": {"300 K": 190, "600 K": 236, "900 K": 256}, "gap_of_these_bands_eV": 3.98}, "structure": {"cell": {"a": 3.348, "b": 6.308, "c": 9.456, "beta": 103.18}, "sites": [["Ag", "4e", 0.1341, 0.0047, 0.1529], ["C", "4e", 0.4024, 0.6114, 0.0027], ["O", "4e", 0.1561, 0.6724, 0.8891], ["O", "4e", 0.497, 0.2119, 0.3801]], "relaxed_in": "r²SCAN", "starting_structure": "a measured one from the Crystallography Open Database"}, "ground_state": {"method": "r²SCAN", "program": "dft", "energy_above_hull_meV_per_atom": 186, "magnetic_order": "none"}, "notes_on_the_results": {"notes": ["The bands are r²SCAN's, corrected by a fit to HSE06's own levels at 51 k-points. Near the edges the fit misses a point that is left out of it by about 11 meV, on average.", "The bands have a gap of 3.98 eV, against a gap of 2.73 eV in r²SCAN with spin–orbit coupling.", "Within 0.3 eV of their top, the valence bands have maxima at the zone-boundary point k = (0, 0.5, 0.5) (one valley), at a point near k = (0.38, 0, −0.34) (2 valleys, 0.01 eV lower), at the zone-boundary point k = (0, 0.5, 0.5) (one valley, 0.05 eV lower) and at the zone-boundary point k = (0.5, 0.5, 0) (one valley, shared by 2 bands, 0.20 eV lower). Here k is in the reciprocal axes of the conventional cell. Near the conduction band's bottom the fit misses one of HSE06's own levels by 32 meV. Valleys with a barrier of under 15 meV between them count as one.", "The highest power factor is sought among the dopings of 10¹⁷ to 10²¹ per cm³ that give the coefficient the carriers' own sign, and leave the Fermi level within 0.5 eV of the gap. At 300, 600 and 900 K it is still rising at one of those limits."]}, "run_times": {"this_property": ["r²SCAN+SOC single point with band energies, 8 runs (16 atoms, 48 k-points): from 10 s (bands at 9 k-points) to 34 s (bands at 99 k-points) on 16 vCPUs (AMD EPYC), summing to 2.9 min.", "Gaussian-process model of a hybrid's correction to the bands, 4 runs: 2 s each on 4 vCPUs (AMD EPYC), summing to 8 s.", "HSE06+SOC single point with band energies, 3 runs (16 atoms, 20 k-points, light settings): from 80 s (bands at 12 k-points) to 89 s (bands at 18 k-points) on 16 vCPUs (AMD EPYC), summing to 4.2 min.", "BoltzTraP2, band interpolation and Boltzmann transport (16 atoms, 12 bands, 404 irreducible k-points): 7 s on 4 vCPUs (AMD EPYC).", "BoltzTraP2, band interpolation and search for valleys (16 atoms, 12 bands, 404 irreducible k-points): 4 s on 4 vCPUs (AMD EPYC).", "Together these used 1.9 vCPU-hours."]}}